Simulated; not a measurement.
{"formula": "YAg2GaS4", "space_group": "P1", "property": "band gap under pressure", "method": {"name": "r²SCAN, from cells of slightly less and more volume with the shape and atoms relaxed, at 0 K", "program": "dft", "known_error": "In our tests of r²SCAN on nine mostly stiff crystals without moments, the gap's dE/d ln V was on average 1.0 eV from the measured one and its dE/dP 7 meV per GPa, though a soft crystal's error per GPa can be many times that."}, "notes": ["The remaining notes are on the crystal's structure and ground state.", "r²SCAN puts Cu's and Ag's filled d levels too high, so such a compound's gap is typically 0.6 to 1.1 eV too narrow, and can close."], "caution": "Some of these results are doubtful; see the notes after them.", "values": {"gap_slope_with_pressure_meV_per_GPa": null, "gap_slope_with_log_volume_eV": null, "least_direct_gap_slope_with_log_volume_eV": null, "hydrostatic_bulk_modulus_GPa": null}, "structure": {"cell": {"a": 7.535, "b": 7.786, "c": 7.801, "alpha": 103.25, "beta": 109.99, "gamma": 112.96}, "sites": [["Ag", "1a", 0, 0, 0], ["Ag", "1a", 0.2212, 0.9388, 0.4368], ["Ag", "1a", 0.4782, 0.1818, 0.1636], ["Ag", "1a", 0.7244, 0.4127, 0.9578], ["Y", "1a", 0.3793, 0.5927, 0.9736], ["Y", "1a", 0.8565, 0.0787, 0.4417], ["Ga", "1a", 0.4332, 0.5495, 0.5205], ["Ga", "1a", 0.9695, 0.5799, 0.5732], ["S", "1a", 0.2873, 0.372, 0.1832], ["S", "1a", 0.3479, 0.3088, 0.6533], ["S", "1a", 0.3521, 0.7784, 0.6914], ["S", "1a", 0.4241, 0.8868, 0.2559], ["S", "1a", 0.812, 0.7776, 0.6268], ["S", "1a", 0.8255, 0.7899, 0.1558], ["S", "1a", 0.8793, 0.3556, 0.2738], ["S", "1a", 0.929, 0.3911, 0.7578]], "relaxed_in": "r²SCAN", "starting_structure": "a calculated one from the Alexandria database"}, "ground_state": {"method": "r²SCAN", "program": "dft", "energy_above_hull_meV_per_atom": 92, "band_gap_eV": 1.15, "magnetic_order": "none"}, "notes_on_the_results": {"notes": ["Under pressure the structure rearranges, with atoms moving by up to 0.16 Å, so the numbers that follow may be far off, and don't count as results. With 2% less and more volume (steps of 0.02 in ln V), and the shape and atoms relaxed, the pressure changes by +1.05 and −0.82 GPa, which is a bulk modulus of 46.7 GPa. Each 1% of volume changes a by 0.28%, b by 0.50% and c by 0.24%, and the angles too. The r²SCAN gap changes by +5 meV when squeezed and by −6 meV when stretched, so dE/d ln V is −0.27 eV and dE/dP is 5.8 meV per GPa. The gap stays direct, so the least direct gap has nearly the same slope."]}, "run_times": {"this_property": ["r²SCAN relaxation in a fixed cell, 11 runs (16 atoms, 5×5×5 k-mesh): from 58 s (4 steps) to 91 s (8 steps) on 16 vCPUs (AMD EPYC), summing to 14 min.", "r²SCAN single point with band energies, 3 runs (16 atoms, 3×3×3 k-mesh, bands at 36 k-points): 11 to 14 s each on 16 vCPUs (AMD EPYC), summing to 37 s.", "Together these used 3.9 vCPU-hours."]}}